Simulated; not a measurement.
{"formula": "Cs(NH3)NH2", "space_group": "Pnma", "property": "point defect", "of": {"defect": "Cs vacancy"}, "method": {"name": "HSE06 supercell at one k-point, with the atoms held where r²SCAN left them after a search in PBEsol, and corrected for its size", "program": "VASP 6.6.1, with our DFT code for the band gap and the permittivities, and pydefect 0.10.1 for the correction", "known_error": "This sort of defect wasn't checked systematically, but donors' levels deeper than 0.1 eV were 0.3 eV from measured ones on average, and anion vacancies' 0.5 eV; it binds localised holes less deeply than our study in r²SCAN, by up to 2 eV in the widest gaps."}, "notes": ["Charges from +1 to −1 were calculated, in a supercell of 128 atoms whose images lie 12.2 Å apart. There, at one mean-value k-point, away from Γ, VASP relaxed five defect structures with PBEsol, and then, with r²SCAN, the best at each charge that the defect held. A relaxation stops, often at its first step in the second functional, once it is predicted to gain under 4 meV more in the first or 8 meV in the second, and that gain is counted. One that runs out of steps may have up to 50 meV left. The size correction (after Kumagai and Oba) uses a static permittivity of 5.5 to 9.7 by axis.", "Only the nearest neighbours are listed, so longer bonds may be left out.", "The remaining notes are on the crystal's structure and ground state.", "The gap in r²SCAN is typically 20 to 30% too narrow, by our tests."], "caution": "Some of these results are doubtful; see the notes after them.", "structure": {"cell": {"a": 7.167, "b": 5.336, "c": 9.915}, "sites": [["Cs", "4c", 0.2205, 0.25, 0.071], ["N", "4c", 0.1426, 0.25, 0.376], ["N", "4c", 0.4945, 0.25, 0.7398], ["H", "4c", 0.1252, 0.25, 0.4784], ["H", "4c", 0.1362, 0.25, 0.756], ["H", "4c", 0.2849, 0.25, 0.3667], ["H", "8d", 0.0488, 0.5933, 0.2928]], "relaxed_in": "r²SCAN", "starting_structure": "a calculated one from the Materials Project"}, "values": {"host_band_gap_eV": 3.93, "stable_charges": [0, -1], "further_charges_may_be_stable": true, "transition_levels": [{"charges": "0/-1", "above_valence_band_eV": 0.69, "below_conduction_band_eV": 3.24}]}, "ground_state": {"method": "r²SCAN", "program": "our DFT code", "energy_above_hull_meV_per_atom": 0, "magnetic_order": "none"}, "notes_on_the_results": {"notes": ["VASP then ran HSE06 on two of the defect's structures and on the perfect cell, with the atoms held. Those are the states that were stable in r²SCAN or might become so, and the hybrid hasn't tested any other charge. The valence-band top is the perfect cell's highest level, moved by r²SCAN's step from its k-point to the true top, and the gap of 3.9 eV is HSE06's by our DFT code.", "As the Fermi level rises through the gap, the defect's charge goes from 0 to −1. (0/−1) lies 0.69 eV above the valence-band top and 3.24 eV below the conduction-band bottom. No positive state was found to be stable in the gap (but no starting structure put a second hole into the first one's distortion).", "Counting from the valence-band top, the study from r²SCAN's energies, in the same gap, has (0/−1) at 1.65 eV. That study's energy at a charge of 0 isn't plain r²SCAN's, whose self-interaction tends to spread a carrier. The trapped hole's energy is taken from its orbital, as calculated in the same structure without that carrier.", "At a charge of −1, its 16 nearest H (at first 2.94 to 3.40 Å away) move by up to 0.4 Å inwards, and its 7 nearest N (at first 3.07 to 3.51 Å away) move about 0.1 Å outwards. At a charge of 0, with one unpaired electron and 92% of the atoms' spin on one N, one H atom nearby moves 1.3 Å, and then has 1 N at 1.03 Å, while one other H atom moves 1.1 Å towards the site.", "With self-interaction taken out, the study in r²SCAN traps a hole 1.65 eV from the valence-band top, at a charge of 0. Methods can differ by half an eV or more on such a carrier, even on one structure.", "HSE06 often makes so wide a gap too narrow, by a few tenths of an eV or, in the widest, by over 2 eV, so levels may lie further from one edge or both than is given, and one just inside the true gap may be missed.", "The remaining notes are on the crystal's structure and ground state.", "Learned potentials relaxed some other structures of this formula and put them higher, and DFT didn't calculate them, so one may still be lower."]}, "run_times": {"this_property": ["Our DFT code, r²SCAN single point (32 atoms, 36 k-points): 10 s on 4 vCPUs (Intel Xeon).", "Our DFT code, HSE06 single point with band energies (32 atoms, 18 k-points, bands at 2 k-points): 38 s on 16 vCPUs (AMD EPYC).", "Our DFT code, r²SCAN single point with band energies (32 atoms, 64 k-points, bands at 4 k-points): 4 s on 16 vCPUs (AMD EPYC).", "Our DFT code, r²SCAN DFPT Γ-point phonons, permittivity and Born charges with their ground state (32 atoms, 36 k-points, further k-points of its own for the field's response): 45 s on 16 vCPUs (AMD EPYC).", "pydefect, finite-size charge corrections, 15 runs: 2 to 4 s each on 4 vCPUs, summing to 35 s.", "Its runs, timed or not, include those on the perfect crystal, and the semilocal search for the defect's structures."]}}